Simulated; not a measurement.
{"formula": "NiPtP", "space_group": "P2_1/m", "property": "electric field gradients and quadrupole couplings", "method": {"name": "r²SCAN", "program": "our DFT code", "known_error": "In our tests on 74 crystals, 83 quadrupole couplings of various elements lay typically 10% from the measured ones, and within 25% four times in five, though small ones can be far off."}, "notes": ["The gradients are for atoms at rest. Vzz is the tensor's principal value of largest size. A coupling is the size of eQVzz/h, for the isotope's tabulated quadrupole moment Q (Stone, IAEA, INDC(NDS)-0833, 2021).", "Spin–orbit coupling is left out, which can move the gradients at and beside Pt. In our tests it moved some heavy elements' by next to nothing, and Bi's in Bi₂Se₃ by over half.", "The gradient at Ni is less sure than the known error says. In our repeats of gradients over 0.3 × 10²¹ V/m² that passed our other checks, our DFT code's and VASP's sizes differed by over a quarter at 17 of 48 sites of Ni and 12 of 44 of Ir, against 4% of all others."], "caution": "Some of these results are doubtful; see the notes after them.", "values": {"sites": {"Ni": {"Vzz_1e21_V_per_m2": -2.26, "asymmetry": 0.96, "Vzz_axis": "along c", "isotope": "61Ni", "quadrupole_coupling_size_MHz": 8.87, "highest_NQR_line_MHz": 5.07}, "Pt": {"Vzz_1e21_V_per_m2": null}, "P": {"Vzz_1e21_V_per_m2": -1.28, "asymmetry": 0.33}}}, "structure": {"cell": {"a": 4.254, "b": 3.523, "c": 5.653, "beta": 106.38}, "sites": [["Ni", "2e", 0.1934, 0.25, 0.4362], ["Pt", "2e", 0.2109, 0.25, 0.932], ["P", "2e", 0.639, 0.25, 0.3047]], "relaxed_in": "r²SCAN", "starting_structure": "a calculated one from the Alexandria database"}, "ground_state": {"method": "r²SCAN", "program": "our DFT code", "energy_above_hull_meV_per_atom": 79, "magnetic_order": "none"}, "notes_on_the_results": {"notes": ["In 10²¹ V/m², Vzz comes out as −10.2 (asymmetry 0.13) at Pt. That isn't given as a value, since it's what is left of large parts that cancel, on which our codes have disagreed.", "By Löwdin's projections, Ni's d orbitals hold 8.89 electrons, and dxy + dx²−y² − (dxz + dyz)/2 − dz² is −0.05, with z along the axis of Vzz. These counts move charge from anions to cations, so they compare only between sites with like neighbours, and to about 0.03 electron. A positive imbalance makes Vzz more positive, but uneven p orbitals, which aren't counted, often outweigh it.", "At P, a coarser mesh of k-points may change the gradient by up to a quarter, or by 0.04 × 10²¹ V/m² where it is small.", "Where the asymmetry is near 1, Vzz's sign and axis say little."]}, "run_times": {"this_property": ["Our DFT code, r²SCAN single point with electric field gradients, 2 runs (6 atoms): 23 s (2,288 k-points) and 48 s (4,800 k-points) on 16 vCPUs (Intel Xeon).", "Our DFT code, r²SCAN single point (6 atoms, 1,080 k-points): 58 s on 4 vCPUs (Intel Xeon).", "Together these used 23 vCPU-minutes."]}}